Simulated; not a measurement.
{"formula": "BeBrCl", "space_group": "Ima2", "property": "electric field gradients and quadrupole couplings", "method": {"name": "r²SCAN+rVV10", "program": "dft", "known_error": "In our tests on 74 crystals, 83 quadrupole couplings of various elements lay typically 10% from the measured ones, and within 25% four times in five, though small ones can be far off."}, "notes": ["The gradients are for atoms at rest. Vzz is the tensor's principal value of largest size. A coupling is the size of eQVzz/h, for the isotope's tabulated quadrupole moment Q (Stone, IAEA, INDC(NDS)-0833, 2021).", "The remaining notes are on the crystal's structure and ground state.", "The gap of a halide in r²SCAN+rVV10 is typically 25 to 35% too narrow, by our tests."], "values": {"sites": {"Be": {"Vzz_1e21_V_per_m2": -0.047, "asymmetry": 0.66, "isotope": "9Be", "quadrupole_coupling_size_MHz": 0.06, "highest_NQR_line_MHz": 0.032}, "Br": {"Vzz_1e21_V_per_m2": -21.9, "asymmetry": 0.23, "isotope": "79Br", "quadrupole_coupling_size_MHz": 163, "highest_NQR_line_MHz": 82.3}, "Cl": {"Vzz_1e21_V_per_m2": -10.3, "asymmetry": 0.11, "Vzz_axis": "at 90° to its shortest bond (to Be)", "isotope": "35Cl", "quadrupole_coupling_size_MHz": 20.4, "highest_NQR_line_MHz": 10.2}}}, "structure": {"cell": {"a": 5.357, "b": 5.405, "c": 10.016}, "sites": [["Be", "4a", 0, 0, 0], ["Br", "4b", 0.25, 0.2305, 0.1202], ["Cl", "4b", 0.25, 0.6956, 0.3909]], "relaxed_in": "r²SCAN+rVV10", "starting_structure": "a calculated one from the Open Quantum Materials Database"}, "ground_state": {"method": "r²SCAN+rVV10", "program": "dft", "energy_above_hull_meV_per_atom": 10, "magnetic_order": "none"}, "notes_on_the_results": {"notes": ["Among the atoms of Cl, Vzz lies along 2 different directions.", "By Löwdin's projections, Cl's p orbital along the axis of Vzz holds 1.88 electrons, and the two across it 1.70 each on average. These counts move charge from anions to cations, so they compare only between sites with like neighbours, and to about 0.03 electron. In our tests an imbalance of under 0.2 electron followed the gradient poorly."]}, "run_times": {"this_property": ["r²SCAN+rVV10 single point with electric field gradients (6 atoms, 245 k-points): 15 s on 4 vCPUs (Intel Xeon).", "r²SCAN+rVV10 single point (6 atoms, 245 k-points): 22 s on 4 vCPUs (Intel Xeon).", "Together these used 2.5 vCPU-minutes."]}}